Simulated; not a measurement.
{"material": "amorphous SiO₂/largely crystalline HfO₂ with an oxide layer of 75% Li and 25% Ta", "family": "dipole layers between amorphous silica and largely crystalline hafnia", "design": {"dopant": "Ta", "codopant": "Li", "share": 75}, "added_cations_1e14_per_cm2": {"Li": 5.44, "Ta": 1.81}, "method": "Learned potentials made this structure. NEP89 quenched the two films, and PET-MAD relaxed them, and then, with every mass set to 25 u, melted the middle of the stack at 5000 K, held it at 3200 K for 4.5 ps, cooled it to 1400 K in 9 ps and then to 100 K, and relaxed it. r²SCAN at 500 eV (PAW, Γ point, dipole correction) then relaxed it for up to 12 steps, towards 0.12 eV/Å. Atoms tagged 0 stayed where the potentials put them, and those tagged 2 moved as one body. The undoped stacks' and crystalline oxides' values were calculated beforehand in the DFT code, with the same PAW files. A threshold shift is the vacuum step of a blank, which is the same stack with a layer of HfO₂, less this stack's.", "check_against_measurements": "This method missed its check: for six elements, differences between mean shifts were 0.32 V off, where 0.25 was allowed and predicting no change gives 0.44. That supports a large change's direction, and not its size. The other quantities are unchecked. No measured shift was compared for Li.", "limits": "There is no silicon channel, gate metal or fixed charge, and the layer was put at the interface by hand. The potentials have no explicit long-range electrostatics. PET-MAD's energies favour large dipoles more than r²SCAN's do, so it probably exaggerates differences between layers. The slab's free faces can set its gap. The melt's height is fixed by an assumed volume for each oxide, which the added thickness mostly repeats.", "note": "This is one small glass. Its step scatters from glass to glass by 0.6 to 1.2 V, depending on the layer, so only the mean of many is a prediction. A state's shares are as the DFT code divides it among the atoms, and another division would give other shares.", "zero_of_the_shifts": "The blank only adds HfO₂ to HfO₂, which should shift nothing, yet its vacuum step lies 0.26 ± 0.05 V from that of the stack with no layer, for an unknown cause. So the zero of these shifts is unsure by about that much, and those from the blank were mostly more negative than the measured ones.", "threshold_shift_of_all_cells_V": {"mean": -0.899, "standard_error": 0.077, "cells": 127, "mean_from_the_stack_with_no_layer": -0.644}, "r2SCAN": {"vacuum_step_hafnia_less_silica_eV": 0.346, "slab_gap_eV": 3.762, "highest_filled_state_shares": {"O": 0.95, "Si": 0.0, "Hf": 0.05, "Li": 0.0, "Ta": 0.0}, "lowest_empty_state_shares": {"O": 0.68, "Si": 0.31, "Hf": 0.0, "Li": 0.01, "Ta": 0.0}, "threshold_shift_V": -2.349, "largest_force_left_eV_per_angstrom": 0.089, "dopants": {"Li": {"effective_coordination_number": 3.51, "oxygen_bond_angstrom": 1.964, "share_of_its_oxygens_on_Si": 0.48, "share_of_its_oxygens_on_Hf": 0.62}, "Ta": {"effective_coordination_number": 5.15, "oxygen_bond_angstrom": 1.932, "share_of_its_oxygens_on_Si": 0.3, "share_of_its_oxygens_on_Hf": 0.5}}, "Si_O_Si_bridges": 43, "oxygens_on_one_Si": 10, "O_O_bonds": 0}, "structure_from_the_learned_potentials": {"cell_angstrom": [10.5, 10.5, 29.0], "elements": "O O Si O Si Si Si O O O O Si O O O O O O O Si O Si O Si O Si Si O O Si O Si O O O O O Si O O Si O Si Si O O Si O O O O Si Si O O O Si O Si O O O O O O O O Si O Si Si O Hf O O Hf O Hf O O Hf O Hf O O O O O Hf Hf O O Hf O O O O Hf O O Hf O O O O O O O Hf Hf O O O O Hf O Hf O Hf Hf O O Hf Hf Hf O O Hf O O Hf O Hf O O O O Hf O Hf O O O O O O O Li Li O Li Li Ta Li O Li Ta O O O", "tags": "0111000110110110100101010110110110111100010001011111101100011000100111012211111112222121122112112121121111221221212222211222112122222111221121211111111111111111", "positions_angstrom": [[1.367, 3.552, 9.37], [1.09, 3.574, 11.987], [5.53, 4.649, 10.591], [4.921, 2.622, 15.176], [2.68, 0.043, 7.575], [1.785, 3.06, 7.874], [7.221, 2.867, 6.259], [3.966, 7.857, 17.329], [7.042, 9.052, 11.934], [1.906, 1.447, 7.807], [4.656, 10.487, 10.874], [3.834, 6.734, 11.998], [5.672, 4.278, 8.962], [2.221, 6.479, 15.485], [4.179, 5.41, 11.064], [3.459, 10.0, 8.921], [0.719, 1.304, 10.668], [0.466, 3.497, 6.949], [2.461, 7.602, 8.901], [0.194, 10.289, 10.829], [6.526, 1.433, 5.858], [1.479, 6.627, 14.015], [8.234, 2.994, 7.611], [7.556, 10.167, 10.891], [9.153, 5.465, 6.881], [5.778, 7.196, 14.544], [7.999, 7.973, 12.706], [6.089, 9.77, 7.092], [9.137, 8.776, 13.488], [6.343, 2.137, 12.383], [8.081, 5.749, 9.2], [0.144, 9.308, 13.526], [6.984, 1.147, 11.237], [5.876, 3.805, 6.472], [0.036, 0.211, 14.316], [1.034, 8.183, 14.274], [8.723, 7.139, 11.496], [1.58, 2.685, 10.728], [10.291, 7.312, 8.194], [7.688, 7.738, 7.669], [4.943, 3.433, 7.783], [3.081, 2.233, 18.03], [8.811, 6.591, 8.002], [9.366, 3.856, 6.729], [3.839, 0.305, 6.427], [3.764, 8.01, 11.015], [5.399, 0.698, 6.824], [3.134, 2.216, 10.852], [9.213, 4.618, 11.61], [4.8, 6.96, 13.26], [2.4, 6.484, 12.709], [10.334, 4.282, 12.791], [8.261, 5.725, 10.853], [5.242, 8.067, 8.882], [6.699, 5.582, 11.192], [9.967, 3.165, 13.904], [3.756, 8.474, 9.453], [8.5, 3.417, 5.339], [6.584, 8.789, 8.259], [5.796, 3.279, 11.383], [0.24, 5.64, 13.624], [1.533, 9.385, 7.279], [3.312, 3.668, 7.572], [7.314, 9.8, 9.308], [7.183, 2.317, 13.701], [0.505, 9.265, 9.671], [5.182, 1.82, 8.014], [1.77, 5.642, 16.855], [0.815, 9.536, 12.099], [3.751, 0.928, 11.703], [1.046, 8.33, 8.457], [9.123, 10.41, 11.081], [8.375, 9.752, 22.126], [4.877, 0.687, 23.653], [0.675, 1.805, 16.84], [9.857, 3.345, 16.085], [8.692, 9.475, 16.922], [2.862, 3.492, 19.467], [6.753, 5.768, 18.674], [5.018, 9.512, 20.137], [9.782, 2.419, 19.578], [10.122, 5.62, 21.845], [1.37, 4.501, 22.13], [3.125, 0.364, 21.842], [3.123, 5.611, 21.835], [8.55, 4.305, 20.088], [10.125, 0.369, 21.834], [1.058, 4.407, 16.16], [10.147, 0.116, 16.353], [6.624, 7.087, 23.227], [1.372, 0.686, 23.655], [8.639, 1.619, 15.996], [4.992, 5.931, 17.647], [1.37, 3.128, 23.604], [8.078, 4.128, 15.946], [1.67, 9.599, 19.865], [4.869, 3.129, 23.608], [6.664, 3.785, 19.32], [3.122, 3.085, 21.648], [8.832, 7.083, 19.516], [7.764, 0.024, 18.285], [8.371, 5.94, 23.661], [5.591, 8.679, 15.196], [9.836, 0.607, 18.627], [1.29, 4.717, 20.026], [3.071, 5.076, 17.737], [10.123, 8.343, 21.648], [6.623, 8.341, 21.644], [6.845, 7.699, 19.655], [10.124, 7.09, 23.232], [4.874, 5.938, 23.65], [4.808, 6.959, 19.509], [10.125, 3.093, 21.647], [5.862, 3.68, 17.504], [3.124, 7.084, 23.223], [3.124, 8.337, 21.639], [10.125, 1.836, 23.228], [6.625, 0.368, 21.836], [6.624, 1.834, 23.232], [1.811, 0.599, 18.374], [8.073, 9.511, 19.974], [8.375, 0.686, 23.654], [1.374, 9.751, 22.126], [3.124, 1.834, 23.232], [10.068, 5.6, 19.264], [4.766, 4.12, 19.964], [8.373, 8.381, 23.6], [3.513, 8.56, 19.451], [4.873, 8.379, 23.597], [8.376, 3.128, 23.602], [4.873, 4.496, 22.129], [6.624, 5.616, 21.838], [8.374, 4.503, 22.132], [2.23, 2.453, 14.741], [1.212, 9.664, 17.032], [9.909, 3.835, 18.149], [1.376, 8.38, 23.598], [4.875, 9.75, 22.126], [7.719, 2.018, 19.053], [6.754, 2.652, 15.97], [1.376, 5.939, 23.656], [6.188, 0.654, 16.912], [6.619, 3.089, 21.651], [5.563, 6.151, 15.748], [3.668, 10.179, 18.144], [7.24, 7.102, 13.81], [4.872, 1.54, 12.834], [8.86, 1.579, 13.981], [1.021, 1.775, 13.559], [3.651, 10.411, 15.592], [5.564, 1.108, 9.774], [2.312, 8.498, 16.106], [3.671, 1.431, 14.511], [9.943, 8.789, 19.697], [1.282, 2.055, 19.776], [2.195, 2.93, 16.51], [5.008, 9.582, 16.811], [2.697, 0.632, 12.889], [6.405, 8.803, 18.008], [0.777, 6.443, 17.849]]}, "structure_after_r2SCAN": {"cell_angstrom": [10.5, 10.5, 29.0], "elements": "O O Si O Si Si Si O O O O Si O O O O O O O Si O Si O Si O Si Si O O Si O Si O O O O O Si O O Si O Si Si O O Si O O O O Si Si O O O Si O Si O O O O O O O O Si O Si Si O Hf O O Hf O Hf O O Hf O Hf O O O O O Hf Hf O O Hf O O O O Hf O O Hf O O O O O O O Hf Hf O O O O Hf O Hf O Hf Hf O O Hf Hf Hf O O Hf O O Hf O Hf O O O O Hf O Hf O O O O O O O Li Li O Li Li Ta Li O Li Ta O O O", "tags": "0111000110110110100101010110110110111100010001011111101100011000100111012211111112222121122112112121121111221221212222211222112122222111221121211111111111111111", "positions_angstrom": [[1.367, 3.552, 9.37], [1.088, 3.559, 11.974], [5.516, 4.645, 10.592], [4.876, 2.618, 15.134], [2.68, 0.043, 7.575], [1.785, 3.06, 7.874], [7.221, 2.867, 6.259], [3.908, 7.879, 17.28], [7.016, 9.015, 11.907], [1.906, 1.447, 7.807], [4.675, 10.5, 10.836], [3.806, 6.735, 11.992], [5.672, 4.278, 8.962], [2.202, 6.45, 15.43], [4.17, 5.415, 11.053], [3.459, 10.0, 8.921], [0.71, 1.291, 10.652], [0.466, 3.497, 6.949], [2.461, 7.602, 8.901], [0.183, 10.278, 10.838], [6.526, 1.433, 5.858], [1.441, 6.612, 13.978], [8.234, 2.994, 7.611], [7.545, 10.151, 10.897], [9.153, 5.465, 6.881], [5.744, 7.178, 14.54], [7.962, 7.939, 12.7], [6.089, 9.77, 7.092], [9.082, 8.764, 13.477], [6.329, 2.14, 12.37], [8.081, 5.749, 9.2], [0.09, 9.292, 13.531], [6.988, 1.131, 11.248], [5.876, 3.805, 6.472], [-0.03, 0.196, 14.31], [0.97, 8.155, 14.264], [8.711, 7.11, 11.5], [1.575, 2.669, 10.722], [10.291, 7.312, 8.194], [7.688, 7.738, 7.669], [4.943, 3.433, 7.783], [3.029, 2.274, 18.025], [8.811, 6.591, 8.002], [9.366, 3.856, 6.729], [3.839, 0.305, 6.427], [3.762, 8.017, 11.01], [5.399, 0.698, 6.824], [3.132, 2.208, 10.805], [9.207, 4.578, 11.575], [4.761, 6.944, 13.255], [2.352, 6.502, 12.657], [10.316, 4.248, 12.774], [8.258, 5.7, 10.854], [5.242, 8.067, 8.882], [6.696, 5.555, 11.189], [9.932, 3.131, 13.87], [3.756, 8.474, 9.453], [8.5, 3.417, 5.339], [6.584, 8.789, 8.259], [5.781, 3.243, 11.319], [0.21, 5.619, 13.579], [1.533, 9.385, 7.279], [3.312, 3.668, 7.572], [7.314, 9.8, 9.308], [7.162, 2.363, 13.677], [0.505, 9.265, 9.671], [5.182, 1.82, 8.014], [1.701, 5.637, 16.794], [0.78, 9.516, 12.108], [3.755, 0.925, 11.672], [1.046, 8.33, 8.457], [9.112, 10.39, 11.065], [8.287, 9.832, 22.092], [4.789, 0.768, 23.619], [0.616, 1.812, 16.808], [9.792, 3.341, 16.077], [8.604, 9.484, 16.913], [2.777, 3.552, 19.438], [6.681, 5.808, 18.656], [4.92, 9.605, 20.098], [9.696, 2.46, 19.562], [10.034, 5.7, 21.81], [1.282, 4.581, 22.096], [3.037, 0.444, 21.807], [3.035, 5.692, 21.801], [8.479, 4.354, 20.045], [10.037, 0.45, 21.799], [1.004, 4.394, 16.096], [10.069, 0.11, 16.361], [6.536, 7.168, 23.192], [1.284, 0.766, 23.62], [8.563, 1.625, 15.986], [4.924, 5.947, 17.642], [1.282, 3.208, 23.57], [8.017, 4.135, 15.912], [1.597, 9.667, 19.833], [4.781, 3.21, 23.574], [6.586, 3.831, 19.308], [3.034, 3.166, 21.614], [8.759, 7.128, 19.484], [7.677, 0.065, 18.252], [8.283, 6.02, 23.626], [5.583, 8.669, 15.163], [9.743, 0.654, 18.582], [1.203, 4.797, 19.98], [2.988, 5.102, 17.7], [10.035, 8.423, 21.613], [6.535, 8.421, 21.609], [6.777, 7.746, 19.641], [10.036, 7.17, 23.198], [4.786, 6.019, 23.615], [4.741, 7.024, 19.482], [10.037, 3.174, 21.612], [5.777, 3.726, 17.488], [3.036, 7.165, 23.188], [3.036, 8.418, 21.605], [10.037, 1.916, 23.194], [6.537, 0.449, 21.802], [6.536, 1.914, 23.197], [1.746, 0.65, 18.341], [7.991, 9.566, 19.946], [8.287, 0.767, 23.62], [1.286, 9.832, 22.091], [3.036, 1.915, 23.198], [9.984, 5.644, 19.195], [4.676, 4.205, 19.919], [8.285, 8.462, 23.565], [3.44, 8.624, 19.427], [4.785, 8.46, 23.563], [8.288, 3.208, 23.567], [4.785, 4.577, 22.095], [6.536, 5.696, 21.804], [8.286, 4.584, 22.097], [2.185, 2.422, 14.703], [1.151, 9.684, 17.012], [9.837, 3.861, 18.107], [1.288, 8.46, 23.564], [4.787, 9.831, 22.091], [7.628, 2.075, 18.986], [6.679, 2.678, 15.987], [1.288, 6.019, 23.621], [6.105, 0.676, 16.881], [6.531, 3.17, 21.616], [5.508, 6.131, 15.731], [3.589, 10.2, 18.067], [7.201, 7.053, 13.787], [4.861, 1.54, 12.803], [8.793, 1.574, 14.009], [0.955, 1.736, 13.565], [3.608, 10.376, 15.506], [5.616, 1.17, 9.801], [2.249, 8.504, 16.106], [3.633, 1.42, 14.468], [9.848, 8.84, 19.676], [1.188, 2.123, 19.727], [2.149, 2.927, 16.472], [4.945, 9.581, 16.77], [2.676, 0.624, 12.826], [6.321, 8.844, 17.993], [0.684, 6.45, 17.747]]}, "run_times": ["melt and quench of 2 cells with the learned potential PET-MAD, 64 runs (160 atoms): 2,686 to 5,239 s each on 4 vCPUs (AMD EPYC, Intel Xeon).", "r²SCAN relaxation, 127 runs (160 atoms): 99 to 911 s each on 16 vCPUs (AMD EPYC, Intel Xeon).", "HSE06 single point, 3 runs (160 atoms): 622 to 738 s each on 16 vCPUs (Intel Xeon)."]}